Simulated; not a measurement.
{"material": "monolayer SnS on PtTe₂", "family": "contacts to monolayer semiconductors", "design": {"channel": "SnS", "contact": "PtTe2", "face": null}, "system": "monolayer SnS on PtTe₂", "channel": "SnS", "contact": "PtTe₂", "contact_structure": "1T", "contact_face": "(0001)", "method": "One unstrained sheet on a slab of the contact, relaxed in r²SCAN+rVV10 by our DFT code, with 0.1 eV of Gaussian smearing, from a structure that the learned potential PET-MAD had chosen and relaxed. The free sheet's HSE06 band edges, with spin–orbit shifts from r²SCAN in VASP, are placed by the electrostatic potential at the sheet's innermost atoms. The values are the cells' weighted mean.", "check_against_measurements": {"summary": "Against published spectra of 18 monolayers on clean conductors (such as those of Bruix et al.), hole barriers were 0.20 eV off (root mean square, and 0.64 at worst), and the change from one channel to another 0.13 eV off, while three monolayer transistors' electron barriers (Xing et al. and Liu et al.) were 0.16 to 0.63 eV under the calculated ones. The change from one contact to another is much less sure: in those spectra it was 0.23 eV off, no better than predicting no change (0.20), and in devices, mostly of thicker flakes that were calculated as one sheet, it was 0.34 eV off against 0.42, a gain that rests on one laboratory's series, with only 5 of 14 large calculated changes measured at half their size or more. One more measured contact gave no result, as its relaxation didn't settle. A later comparison, with one spectrum each of MoSSe, WSSe, PtTe₂, phosphorene, arsenene and PbI₂ (such as that of Sakano et al.), was worse: their hole barriers were 0.38 eV off (0.73 for phosphorene), and a change of channel 0.41 eV, against 0.73 for predicting none. Beyond those, only the dichalcogenides of Mo and W, PtSe₂, InSe and GaSe were compared. The other properties, the metallic compounds and most of the other contacts weren't.", "properties": {"electron barrier": {"bar": "missed, with an error of 0.23 eV in a change of contact in spectra, against 0.20 for predicting no change, though it met the bar in devices and, over all the spectra, for a change of channel", "least_change_taken_as_resolved": "0.45 eV"}, "hole barrier": {"bar": "missed, with an error of 0.23 eV in a change of contact in spectra, against 0.20 for predicting no change, though it met the bar in devices and, over all the spectra, for a change of channel", "least_change_taken_as_resolved": "0.45 eV"}}, "failed": {"a barrier's change between two contacts, against spectra": "an error in a change of 0.23 eV, against a bar of 0.40 and 0.20 for predicting no change, though it beat that against devices"}}, "limits": "This is an ideal, clean and static contact to an undoped sheet, unlike a metal that is evaporated straight onto one. The free sheet's edges are moved rigidly, which leaves out the contact's screening of the gap and the mixing of their states. Barriers read from transistors can be far lower. Only pure Fe, Co and Ni have spin, and no charge density wave is looked for, though a contact's free top layer can relax into one. The sheet can shift one thin slab's work function by up to about 0.3 eV.", "definitions": "The electron barrier is the sheet's conduction edge less the Fermi level, and the hole barrier the Fermi level less its valence edge. The spacing is between the two facing planes of atoms. The work of separation parts the two without letting either relax.", "free_sheet": {"structure": "puckered", "lattice_A": [3.959, 4.351], "ionisation_energy_eV": 5.134, "electron_affinity_eV": 2.996}, "values": {"electron_barrier_eV": 1.15, "hole_barrier_eV": 0.988, "work_function_of_slab_underside_eV": 4.4, "vacuum_level_change_on_adding_sheet_eV": -0.186, "rigid_work_of_separation_J_per_m2": 0.356, "spacing_between_outer_planes_A": 3.238}, "cells": [{"contact_thickness": "2 layers", "contact_strains": [0.0358, -0.0203], "area_A2": 86.13, "weight": 0.392, "values": {"electron_barrier_eV": 1.155, "hole_barrier_eV": 0.983, "work_function_of_slab_underside_eV": 4.411, "vacuum_level_change_on_adding_sheet_eV": -0.189, "rigid_work_of_separation_J_per_m2": 0.36, "spacing_between_outer_planes_A": 3.221}, "largest_force_eV_per_A": 0.007, "structure_from_learned_potential": {"cell_A": [[3.959, 0.0, 0.0], [0.0, 21.753, 0.0], [0.0, 0.0, 28.463]], "symbols": ["Sn", "Sn", "S", "S", "Sn", "Sn", "S", "S", "Sn", "Sn", "S", "S", "Sn", "Sn", "S", "S", "Sn", "Sn", "S", "S", "Te", "Te", "Te", "Te", "Te", "Te", "Pt", "Pt", "Pt", "Pt", "Pt", "Pt", "Te", "Te", "Te", "Te", "Te", "Te", "Te", "Te", "Te", "Te", "Te", "Te", "Pt", "Pt", "Pt", "Pt", "Pt", "Pt", "Te", "Te", "Te", "Te", "Te", "Te"], "positions_A": [[1.981, 13.986, 18.344], [3.942, 16.198, 21.282], [1.968, 14.441, 20.887], [3.94, 16.672, 18.736], [1.959, 18.46, 18.561], [3.944, 20.581, 21.444], [1.968, 18.81, 21.139], [3.959, 20.938, 18.867], [1.984, 22.702, 18.434], [3.966, 24.911, 21.344], [1.986, 23.155, 20.966], [3.966, 25.319, 18.787], [1.991, 27.086, 18.451], [3.954, 29.215, 21.463], [1.978, 27.474, 21.042], [3.95, 29.617, 18.92], [1.969, 31.351, 18.49], [3.952, 33.643, 21.295], [1.974, 31.871, 21.002], [3.957, 33.971, 18.714], [1.987, 18.344, 15.218], [0.003, 14.733, 15.21], [1.984, 11.157, 15.255], [-0.002, 7.481, 15.282], [1.983, 3.867, 15.269], [0.001, 0.252, 15.269], [0.007, 17.117, 13.843], [1.983, 13.497, 13.837], [0.004, 9.877, 13.913], [1.978, 6.248, 13.899], [0.003, 2.624, 13.9], [1.982, 20.756, 13.897], [1.988, 15.886, 12.481], [0.004, 12.236, 12.512], [1.984, 8.632, 12.564], [-0.0, 5.007, 12.542], [1.984, 1.381, 12.545], [0.003, 19.522, 12.527], [1.98, 18.128, 9.73], [0.0, 14.502, 9.73], [1.98, 10.877, 9.73], [0.0, 7.251, 9.73], [1.98, 3.626, 9.73], [0.0, 0.0, 9.73], [0.0, 16.919, 8.372], [1.98, 13.294, 8.372], [0.0, 9.668, 8.372], [1.98, 6.042, 8.372], [0.0, 2.417, 8.372], [1.98, 20.545, 8.372], [1.98, 15.711, 7.0], [0.0, 12.085, 7.0], [1.98, 8.46, 7.0], [0.0, 4.834, 7.0], [1.98, 1.208, 7.0], [0.0, 19.336, 7.0]]}, "structure_after_dft": {"cell_A": [[3.959, 0.0, 0.0], [0.0, 21.753, 0.0], [0.0, 0.0, 28.463]], "symbols": ["Sn", "Sn", "S", "S", "Sn", "Sn", "S", "S", "Sn", "Sn", "S", "S", "Sn", "Sn", "S", "S", "Sn", "Sn", "S", "S", "Te", "Te", "Te", "Te", "Te", "Te", "Pt", "Pt", "Pt", "Pt", "Pt", "Pt", "Te", "Te", "Te", "Te", "Te", "Te", "Te", "Te", "Te", "Te", "Te", "Te", "Pt", "Pt", "Pt", "Pt", "Pt", "Pt", "Te", "Te", "Te", "Te", "Te", "Te"], "positions_A": [[1.975, 13.97, 18.244], [3.954, 16.176, 21.195], [1.975, 14.431, 20.787], [3.954, 16.663, 18.662], [1.974, 18.458, 18.489], [3.954, 20.583, 21.36], [1.975, 18.814, 21.072], [3.954, 20.976, 18.785], [1.975, 22.721, 18.352], [3.954, 24.923, 21.277], [1.974, 23.176, 20.887], [3.954, 25.345, 18.724], [1.974, 27.109, 18.364], [3.954, 29.21, 21.404], [1.974, 27.486, 20.952], [3.954, 29.636, 18.871], [1.974, 31.357, 18.419], [3.955, 33.641, 21.226], [1.975, 31.878, 20.93], [3.955, 33.958, 18.645], [1.981, 18.32, 15.095], [0.0, 14.707, 15.122], [1.98, 11.129, 15.179], [0.001, 7.434, 15.201], [1.98, 3.83, 15.168], [0.0, 0.203, 15.15], [0.001, 17.086, 13.73], [1.98, 13.471, 13.749], [0.0, 9.846, 13.837], [1.98, 6.216, 13.807], [0.0, 2.594, 13.795], [1.98, 20.732, 13.766], [1.981, 15.852, 12.4], [0.0, 12.214, 12.453], [1.98, 8.61, 12.505], [0.001, 4.984, 12.468], [1.98, 1.365, 12.454], [0.001, 19.493, 12.425], [1.98, 18.128, 9.889], [0.0, 14.502, 9.889], [1.98, 10.877, 9.889], [0.0, 7.251, 9.889], [1.98, 3.626, 9.889], [0.0, 0.0, 9.889], [0.0, 16.919, 8.558], [1.98, 13.294, 8.558], [0.0, 9.668, 8.558], [1.98, 6.042, 8.558], [0.0, 2.417, 8.558], [1.98, 20.545, 8.558], [1.98, 15.711, 7.187], [0.0, 12.085, 7.187], [1.98, 8.46, 7.187], [0.0, 4.834, 7.187], [1.98, 1.208, 7.187], [0.0, 19.336, 7.187]]}}, {"contact_thickness": "2 layers", "contact_strains": [0.0197, -0.0297], "area_A2": 223.93, "weight": 0.608, "values": {"electron_barrier_eV": 1.147, "hole_barrier_eV": 0.991, "work_function_of_slab_underside_eV": 4.393, "vacuum_level_change_on_adding_sheet_eV": -0.184, "rigid_work_of_separation_J_per_m2": 0.354, "spacing_between_outer_planes_A": 3.249}, "largest_force_eV_per_A": 0.017, "structure_from_learned_potential": {"cell_A": [[3.959, 13.052, 0.0], [-15.837, 4.351, 0.0], [0.0, 0.0, 28.645]], "symbols": ["Sn", "Sn", "S", "S", "Sn", "Sn", "S", "S", "Sn", "Sn", "S", "S", "Sn", "Sn", "S", "S", "Sn", "Sn", "S", "S", "Sn", "Sn", "S", "S", "Sn", "Sn", "S", "S", "Sn", "Sn", "S", "S", "Sn", "Sn", "S", "S", "Sn", "Sn", "S", "S", "Sn", "Sn", "S", "S", "Sn", "Sn", "S", "S", "Sn", "Sn", "S", "S", "Te", "Te", "Te", "Te", "Te", "Te", "Te", "Te", "Te", "Te", "Te", "Te", "Te", "Te", "Te", "Te", "Pt", "Pt", "Pt", "Pt", "Pt", "Pt", "Pt", "Pt", "Pt", "Pt", "Pt", "Pt", "Pt", "Pt", "Pt", "Pt", "Te", "Te", "Te", "Te", "Te", "Te", "Te", "Te", "Te", "Te", "Te", "Te", "Te", "Te", "Te", "Te", "Te", "Te", "Te", "Te", "Te", "Te", "Te", "Te", "Te", "Te", "Te", "Te", "Te", "Te", "Te", "Te", "Pt", "Pt", "Pt", "Pt", "Pt", "Pt", "Pt", "Pt", "Pt", "Pt", "Pt", "Pt", "Pt", "Pt", "Pt", "Pt", "Te", "Te", "Te", "Te", "Te", "Te", "Te", "Te", "Te", "Te", "Te", "Te", "Te", "Te", "Te", "Te"], "positions_A": [[-9.069, 15.719, 18.724], [-7.012, 17.897, 21.557], [-9.002, 16.126, 21.271], [-7.051, 18.3, 18.989], [-9.006, 20.113, 18.802], [-7.003, 22.236, 21.638], [-8.997, 20.476, 21.373], [-7.052, 22.618, 19.075], [-8.998, 24.405, 18.724], [-7.029, 26.558, 21.643], [-9.02, 24.808, 21.286], [-7.059, 26.964, 19.1], [-5.08, 15.738, 18.62], [-3.064, 17.887, 21.487], [-5.042, 16.126, 21.177], [-3.092, 18.281, 18.921], [-5.059, 20.074, 18.635], [-3.065, 22.239, 21.5], [-5.036, 20.472, 21.204], [-3.1, 22.638, 18.939], [-5.087, 24.393, 18.608], [-3.068, 26.588, 21.499], [-5.044, 24.826, 21.166], [-3.108, 27.014, 18.944], [-1.079, 15.644, 18.56], [0.855, 17.879, 21.528], [-1.1, 16.113, 21.102], [0.938, 18.26, 18.959], [-1.057, 19.992, 18.556], [0.86, 22.236, 21.496], [-1.098, 20.47, 21.097], [0.9, 22.606, 18.928], [-1.093, 24.376, 18.554], [0.879, 26.583, 21.472], [-1.093, 24.827, 21.093], [0.868, 26.986, 18.911], [2.844, 11.294, 18.668], [4.836, 13.524, 21.607], [2.856, 11.765, 21.202], [4.877, 13.946, 19.054], [2.886, 15.69, 18.748], [4.842, 17.888, 21.645], [2.856, 16.118, 21.29], [4.884, 18.248, 19.073], [2.924, 20.029, 18.692], [4.828, 22.217, 21.635], [2.851, 20.463, 21.236], [4.85, 22.587, 19.077], [2.889, 24.352, 18.582], [4.818, 26.558, 21.562], [2.846, 24.807, 21.12], [4.865, 26.961, 19.013], [0.852, 10.231, 15.433], [1.813, 6.42, 15.422], [-3.114, 11.304, 15.41], [-2.151, 7.49, 15.39], [-1.14, 3.71, 15.387], [-0.149, -0.094, 15.425], [-7.065, 12.368, 15.42], [-6.076, 8.577, 15.394], [-5.097, 4.801, 15.41], [-4.117, 0.977, 15.416], [-11.02, 13.47, 15.444], [-10.026, 9.676, 15.435], [-9.055, 5.857, 15.411], [-8.044, 2.042, 15.403], [-13.017, 6.937, 15.404], [-11.996, 3.14, 15.417], [-1.431, 9.698, 14.021], [-0.455, 5.901, 13.992], [-5.395, 10.778, 14.002], [-4.418, 6.978, 13.977], [-3.427, 3.174, 14.013], [1.537, 12.418, 14.026], [-9.352, 11.867, 14.022], [-8.371, 8.063, 14.017], [-7.379, 4.252, 14.018], [-2.419, 13.493, 14.003], [-13.306, 12.965, 14.036], [-12.327, 9.159, 14.042], [-11.335, 5.34, 14.01], [-6.378, 14.579, 14.022], [-15.303, 6.439, 14.004], [-10.342, 15.678, 14.043], [0.254, 8.107, 12.632], [-14.603, 8.646, 12.634], [-3.709, 9.181, 12.62], [-2.74, 5.362, 12.614], [-1.752, 1.56, 12.634], [-12.615, 15.156, 12.661], [-7.684, 10.255, 12.636], [-6.714, 6.447, 12.621], [-5.702, 2.644, 12.632], [-0.733, 11.883, 12.634], [-11.64, 11.349, 12.655], [-10.662, 7.554, 12.642], [-9.658, 3.725, 12.638], [-4.704, 12.976, 12.625], [-13.627, 4.817, 12.643], [-8.669, 14.068, 12.654], [0.99, 10.333, 9.785], [1.98, 6.526, 9.785], [-2.97, 11.42, 9.785], [-1.98, 7.614, 9.785], [-0.99, 3.807, 9.785], [0.0, 0.0, 9.785], [-6.929, 12.508, 9.785], [-5.939, 8.701, 9.785], [-4.949, 4.894, 9.785], [-3.959, 1.088, 9.785], [-10.888, 13.596, 9.785], [-9.898, 9.789, 9.785], [-8.908, 5.982, 9.785], [-7.919, 2.175, 9.785], [-12.868, 7.07, 9.785], [-11.878, 3.263, 9.785], [-1.32, 9.789, 8.402], [-0.33, 5.982, 8.402], [-5.279, 10.877, 8.402], [-4.289, 7.07, 8.402], [-3.299, 3.263, 8.402], [1.65, 12.508, 8.402], [-9.238, 11.964, 8.402], [-8.249, 8.157, 8.402], [-7.259, 4.351, 8.402], [-2.31, 13.596, 8.402], [-13.198, 13.052, 8.402], [-12.208, 9.245, 8.402], [-11.218, 5.438, 8.402], [-6.269, 14.683, 8.402], [-15.177, 6.526, 8.402], [-10.228, 15.771, 8.402], [0.33, 8.157, 7.0], [-14.518, 8.701, 7.0], [-3.629, 9.245, 7.0], [-2.64, 5.438, 7.0], [-1.65, 1.632, 7.0], [-12.538, 15.227, 7.0], [-7.589, 10.333, 7.0], [-6.599, 6.526, 7.0], [-5.609, 2.719, 7.0], [-0.66, 11.964, 7.0], [-11.548, 11.42, 7.0], [-10.558, 7.614, 7.0], [-9.568, 3.807, 7.0], [-4.619, 13.052, 7.0], [-13.528, 4.894, 7.0], [-8.578, 14.14, 7.0]]}, "structure_after_dft": {"cell_A": [[3.959, 13.052, 0.0], [-15.837, 4.351, 0.0], [0.0, 0.0, 28.645]], "symbols": ["Sn", "Sn", "S", "S", "Sn", "Sn", "S", "S", "Sn", "Sn", "S", "S", "Sn", "Sn", "S", "S", "Sn", "Sn", "S", "S", "Sn", "Sn", "S", "S", "Sn", "Sn", "S", "S", "Sn", "Sn", "S", "S", "Sn", "Sn", "S", "S", "Sn", "Sn", "S", "S", "Sn", "Sn", "S", "S", "Sn", "Sn", "S", "S", "Sn", "Sn", "S", "S", "Te", "Te", "Te", "Te", "Te", "Te", "Te", "Te", "Te", "Te", "Te", "Te", "Te", "Te", "Te", "Te", "Pt", "Pt", "Pt", "Pt", "Pt", "Pt", "Pt", "Pt", "Pt", "Pt", "Pt", "Pt", "Pt", "Pt", "Pt", "Pt", "Te", "Te", "Te", "Te", "Te", "Te", "Te", "Te", "Te", "Te", "Te", "Te", "Te", "Te", "Te", "Te", "Te", "Te", "Te", "Te", "Te", "Te", "Te", "Te", "Te", "Te", "Te", "Te", "Te", "Te", "Te", "Te", "Pt", "Pt", "Pt", "Pt", "Pt", "Pt", "Pt", "Pt", "Pt", "Pt", "Pt", "Pt", "Pt", "Pt", "Pt", "Pt", "Te", "Te", "Te", "Te", "Te", "Te", "Te", "Te", "Te", "Te", "Te", "Te", "Te", "Te", "Te", "Te"], "positions_A": [[-9.089, 15.713, 18.648], [-7.001, 17.878, 21.48], [-8.996, 16.119, 21.198], [-7.05, 18.294, 18.921], [-9.017, 20.104, 18.744], [-6.997, 22.221, 21.576], [-9.006, 20.473, 21.319], [-7.055, 22.622, 19.022], [-8.991, 24.405, 18.649], [-7.03, 26.533, 21.593], [-9.035, 24.811, 21.212], [-7.064, 26.962, 19.062], [-5.103, 15.756, 18.527], [-3.052, 17.889, 21.387], [-5.03, 16.124, 21.089], [-3.096, 18.291, 18.824], [-5.075, 20.086, 18.55], [-3.053, 22.228, 21.414], [-5.034, 20.468, 21.125], [-3.109, 22.65, 18.863], [-5.102, 24.394, 18.529], [-3.061, 26.574, 21.424], [-5.04, 24.824, 21.087], [-3.109, 27.022, 18.88], [-1.078, 15.652, 18.458], [0.862, 17.882, 21.418], [-1.097, 16.118, 20.999], [0.939, 18.264, 18.85], [-1.061, 19.991, 18.43], [0.858, 22.245, 21.371], [-1.094, 20.475, 20.97], [0.894, 22.633, 18.804], [-1.117, 24.392, 18.439], [0.875, 26.592, 21.361], [-1.088, 24.833, 20.98], [0.866, 27.0, 18.804], [2.854, 11.298, 18.603], [4.838, 13.497, 21.557], [2.845, 11.763, 21.141], [4.87, 13.926, 19.012], [2.891, 15.667, 18.658], [4.837, 17.879, 21.561], [2.847, 16.118, 21.198], [4.882, 18.253, 18.992], [2.94, 20.025, 18.577], [4.813, 22.221, 21.543], [2.837, 20.475, 21.118], [4.85, 22.602, 18.991], [2.892, 24.368, 18.477], [4.806, 26.557, 21.477], [2.84, 24.813, 21.017], [4.861, 26.956, 18.929], [0.86, 10.219, 15.331], [1.813, 6.416, 15.318], [-3.108, 11.315, 15.299], [-2.158, 7.503, 15.29], [-1.136, 3.725, 15.301], [-0.136, -0.087, 15.341], [-7.061, 12.387, 15.319], [-6.073, 8.589, 15.3], [-5.095, 4.808, 15.306], [-4.105, 0.976, 15.315], [-11.011, 13.473, 15.347], [-10.023, 9.675, 15.332], [-9.048, 5.854, 15.294], [-8.033, 2.045, 15.286], [-13.011, 6.943, 15.296], [-11.985, 3.156, 15.313], [-1.43, 9.706, 13.916], [-0.461, 5.909, 13.891], [-5.394, 10.79, 13.899], [-4.421, 6.985, 13.875], [-3.424, 3.178, 13.918], [1.544, 12.417, 13.935], [-9.348, 11.872, 13.922], [-8.367, 8.067, 13.912], [-7.373, 4.257, 13.901], [-2.41, 13.5, 13.89], [-13.304, 12.965, 13.934], [-12.327, 9.164, 13.931], [-11.331, 5.348, 13.894], [-6.373, 14.588, 13.909], [-15.303, 6.445, 13.911], [-10.337, 15.683, 13.949], [0.248, 8.109, 12.558], [-14.616, 8.649, 12.563], [-3.715, 9.186, 12.547], [-2.746, 5.368, 12.545], [-1.751, 1.563, 12.571], [-12.615, 15.16, 12.594], [-7.683, 10.262, 12.565], [-6.711, 6.455, 12.539], [-5.697, 2.65, 12.548], [-0.728, 11.89, 12.558], [-11.639, 11.355, 12.578], [-10.661, 7.56, 12.559], [-9.66, 3.734, 12.549], [-4.703, 12.982, 12.544], [-13.632, 4.824, 12.572], [-8.67, 14.073, 12.581], [0.99, 10.333, 9.955], [1.98, 6.526, 9.955], [-2.97, 11.42, 9.955], [-1.98, 7.614, 9.955], [-0.99, 3.807, 9.955], [0.0, 0.0, 9.955], [-6.929, 12.508, 9.955], [-5.939, 8.701, 9.955], [-4.949, 4.894, 9.955], [-3.959, 1.088, 9.955], [-10.888, 13.596, 9.955], [-9.898, 9.789, 9.955], [-8.908, 5.982, 9.955], [-7.919, 2.175, 9.955], [-12.868, 7.07, 9.955], [-11.878, 3.263, 9.955], [-1.32, 9.789, 8.603], [-0.33, 5.982, 8.603], [-5.279, 10.877, 8.603], [-4.289, 7.07, 8.603], [-3.299, 3.263, 8.603], [1.65, 12.508, 8.603], [-9.238, 11.964, 8.603], [-8.249, 8.157, 8.603], [-7.259, 4.351, 8.603], [-2.31, 13.596, 8.603], [-13.198, 13.052, 8.603], [-12.208, 9.245, 8.603], [-11.218, 5.438, 8.603], [-6.269, 14.683, 8.603], [-15.177, 6.526, 8.603], [-10.228, 15.771, 8.603], [0.33, 8.157, 7.204], [-14.518, 8.701, 7.204], [-3.629, 9.245, 7.204], [-2.64, 5.438, 7.204], [-1.65, 1.632, 7.204], [-12.538, 15.227, 7.204], [-7.589, 10.333, 7.204], [-6.599, 6.526, 7.204], [-5.609, 2.719, 7.204], [-0.66, 11.964, 7.204], [-11.548, 11.42, 7.204], [-10.558, 7.614, 7.204], [-9.568, 3.807, 7.204], [-4.619, 13.052, 7.204], [-13.528, 4.894, 7.204], [-8.578, 14.14, 7.204]]}}], "run_times": ["starting structure from the learned potential PET-MAD, 2 runs (56 to 148 atoms): 29 to 60 s each on 16 vCPUs (AMD EPYC).", "r²SCAN+rVV10 relaxation in our DFT code (56 atoms): 1,488 s on 16 vCPUs (Intel Xeon).", "r²SCAN+rVV10 single point in our DFT code (56 atoms): 452 s on 16 vCPUs (Intel Xeon).", "r²SCAN+rVV10 single points on the whole and its two parts in our DFT code (56 atoms): 214 s on 16 vCPUs (AMD EPYC).", "r²SCAN+rVV10 relaxation in our DFT code (148 atoms): 2,754 s on 60 vCPUs (Intel Xeon).", "r²SCAN+rVV10 single point in our DFT code (148 atoms): 246 s on 60 vCPUs (AMD EPYC).", "r²SCAN+rVV10 single points on the whole and its two parts in our DFT code (148 atoms): 390 s on 60 vCPUs (AMD EPYC)."]}